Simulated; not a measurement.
{"formula": "La2NiGa", "space_group": "P2_1/m", "property": "orbital make-up of the electronic states", "method": {"name": "r²SCAN, with Löwdin's projections of the states", "program": "our DFT code", "known_error": "In our tests on 61 crystals, our DFT code and VASP agreed within 0.05 eV on a centre and 1 point on a share nine times in ten, but another choice of orbitals often changes a share by 10 to 60% of itself, and typically moves a centre by 0.1 eV, or by 0.3 for an early metal's d and 0.7 for a metal's p."}, "notes": ["Our DFT code projects the states on free atoms' orbitals, made orthogonal by Löwdin's method, and our own script averages over energy, so counts and shares are approximate.", "A shell's centre is the mean energy of the middle 80% of its filled states, over all its element's atoms, and its marks are the means around their 10% and 90% points. Its count includes its share of the bonds, so a formally empty shell has one too.", "Energies are from the Fermi level, and states are counted down to −12 eV, or −17 for La 5d, Ga 4s and Ga 4p. A shell may have gaps between its marks, so its centre is a mean and needn't be a level. Weight in a distant band can pull a mark far out, and the centre too.", "Densities of states are of both spins, and are converged to about 5%, except beside narrow peaks and in dips. Those at the Fermi level are averaged over about 0.1 eV, so beside a steep edge they take in its tail.", "The rest of the states lies in shells that aren't named, such as most elements' outer s, or in no orbital, as between the atoms. Most metals' empty p shells aren't projected on, so their neighbours' counts and shares take in part of that weight.", "The d shell of La is wide enough to take in part of the neighbours' states, so its weight in the filled states and at the Fermi level can be too high.", "The f shell of La is empty in the free atom, so its count is mixed in from other states, and its weight in the filled states and at the Fermi level depends much on the projection."], "caution": "The crystal's structure or ground state is in some doubt; see the notes after the results.", "values": {"filled_shells": {"La 5d": {"electrons_per_atom": 2.2, "centre_eV": -1.67, "lower_mark_eV": -4.7, "upper_mark_eV": -0.3}, "La 4f": {"electrons_per_atom": 0.2, "centre_eV": -1.3, "lower_mark_eV": -3.1, "upper_mark_eV": -0.2}, "Ni 3d": {"electrons_per_atom": 8.8, "centre_eV": -1.97, "lower_mark_eV": -2.4, "upper_mark_eV": -1.2}, "Ga 4s": {"electrons_per_atom": 1.2, "centre_eV": -6.27, "lower_mark_eV": -6.7, "upper_mark_eV": -3.8}, "Ga 4p": {"electrons_per_atom": 2.2, "centre_eV": -1.72, "lower_mark_eV": -3.3, "upper_mark_eV": -0.3}}, "states_at_the_fermi_level_per_eV_per_atom": 0.83, "mean_states_per_eV_per_atom_in_ranges_from_the_fermi_level": {"−1.5 to 0 eV": 0.83, "−0.3 to 0 eV": 0.86, "0 to 0.3 eV": 0.83, "0 to 1.5 eV": 1.05}, "shares_at_the_fermi_level_percent": {"La 5d": 48, "Ga 4p": 23, "Ni 3d": 12, "La 4f": 6, "Ga 4s": 1, "the rest": 9}, "states_at_the_fermi_level_per_eV_per_atom_of_its_element": {"La 5d": 0.79, "La 4f": 0.1, "Ni 3d": 0.4, "Ga 4s": 0.03, "Ga 4p": 0.77}}, "structure": {"cell": {"a": 6.106, "b": 4.547, "c": 7.953, "beta": 112.17}, "sites": [["La", "2e", 0.1868, 0.25, 0.4348], ["La", "2e", 0.7401, 0.25, 0.9425], ["Ni", "2e", 0.2307, 0.25, 0.7776], ["Ga", "2e", 0.6125, 0.25, 0.2766]], "relaxed_in": "r²SCAN", "starting_structure": "a guess, made by putting other elements into a known structure and scaling its cell"}, "ground_state": {"method": "r²SCAN", "program": "our DFT code", "energy_above_hull_meV_per_atom": 52, "magnetic_order": "none"}, "notes_on_the_results": {"notes": ["Within 1.5 eV of the Fermi level the density of states, per eV and atom and averaged over about 0.1 eV, is highest (1.32) at +1.00 eV. Within 1.5 eV of the Fermi level it is lowest (0.57) at −1.40 eV.", "The remaining notes are on the crystal's structure and ground state.", "The crystal's relaxation moved far from the starting structure.", "Started from a learned potential's guess instead, DFT relaxes the crystal into another form, with space group P2_1/m and 25.31 Å³ per atom, which is 5 meV per atom lower.", "Another structure of this formula, one from Alexandria in space group P2_1/m too but with its atoms arranged differently, lies 38 meV per atom below the crystal."]}, "run_times": {"this_property": ["Our DFT code, r²SCAN single point with density of states (8 atoms, 280 k-points, 1,620-point k-mesh for the density of states): 30 s on 16 vCPUs (AMD EPYC)."]}}